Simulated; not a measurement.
{"formula": "CdC7H2O6·3H2O", "space_group": "P1", "property": "orbital make-up of the electronic states", "method": {"name": "r²SCAN, with Löwdin's projections of the states", "program": "our DFT code", "known_error": "In our tests on 61 crystals, our DFT code and VASP agreed within 0.05 eV on a centre and 1 point on a share nine times in ten, but another choice of orbitals often changes a share by 10 to 60% of itself, and typically moves a centre by 0.1 eV, or by 0.3 for an early metal's d and 0.7 for a metal's p."}, "notes": ["Our DFT code projects the states on free atoms' orbitals, made orthogonal by Löwdin's method, and our own script averages over energy, so counts and shares are approximate.", "A shell's centre is the mean energy of the middle 80% of its filled states, over all its element's atoms, and its marks are the means around their 10% and 90% points. Its count includes its share of the bonds, so a formally empty shell has one too.", "In our tests against measurement (in arXiv:1505.05245 and arXiv:2007.11150), r²SCAN put the d states of Zn and Cd 1.6 to 3.2 eV too high.", "Energies are from the valence-band top, and states are counted down to −12 eV, or −17 for Cd 4d. A shell may have gaps between its marks, so its centre is a mean and needn't be a level. Weight in a distant band can pull a mark far out, and the centre too.", "The shares of the highest filled and the lowest empty state are means over any states that are degenerate with them. Those within 0.3 eV can differ, since a flatter band nearby can outweigh that state.", "The rest of the states lies in shells that aren't named, such as most elements' outer s, or in no orbital, as between the atoms. Most metals' empty p shells aren't projected on, so their neighbours' counts and shares take in part of that weight.", "The remaining notes are on the crystal's structure and ground state.", "The gap in r²SCAN is typically 20 to 30% too narrow, by our tests."], "caution": "Some of these results are doubtful; see the notes after them.", "values": {"filled_shells": {"Cd 4d": {"electrons_per_atom": 10.0, "centre_eV": -5.77, "lower_mark_eV": -6.7, "upper_mark_eV": -3.9}, "H 1s": {"electrons_per_atom": 0.4, "centre_eV": -6.4, "lower_mark_eV": -8.3, "upper_mark_eV": -3.7}, "C 2p": {"electrons_per_atom": 2.4, "centre_eV": -5.33, "lower_mark_eV": -10.3, "upper_mark_eV": -0.9}, "O 2p": {"electrons_per_atom": 4.8, "centre_eV": -3.29, "lower_mark_eV": -7.4, "upper_mark_eV": -0.4}}, "shares_within_0.3_eV_of_the_valence_band_top_percent": {"O 2p": 83, "C 2p": 11, "Cd 4d": 3, "the rest": 3}, "shares_within_0.3_eV_of_the_conduction_band_bottom_percent": {"C 2p": 59, "O 2p": 38, "the rest": 3}, "shares_of_the_highest_filled_state_percent": {"O 2p": 75, "C 2p": 17, "Cd 4d": 4, "H 1s": 1, "the rest": 4}, "shares_of_the_lowest_empty_state_percent": {"C 2p": 60, "O 2p": 37, "the rest": 4}}, "structure": {"cell": {"a": 5.35, "b": 6.273, "c": 8.14, "alpha": 97.94, "beta": 105.17, "gamma": 110.21}, "sites": [["Cd", "1a", -0.007, -0.0023, -0.0055], ["H", "1a", 0.0272, 0.4537, 0.5023], ["H", "1a", 0.0797, 0.4461, 0.9478], ["H", "1a", 0.3439, 0.1763, 0.7416], ["H", "1a", 0.3877, 0.1772, 0.559], ["H", "1a", 0.3712, 0.755, 0.8259], ["H", "1a", 0.4959, 0.5662, 0.7884], ["H", "1a", 0.6671, 0.9651, 0.5878], ["H", "1a", 0.7989, 0.292, 0.7973], ["C", "1a", 0.2953, 0.8219, 0.2544], ["C", "1a", 0.5007, 0.724, 0.3416], ["C", "1a", 0.6772, 0.8168, 0.5097], ["C", "1a", 0.6815, 0.2567, 0.1595], ["C", "1a", 0.6944, 0.4524, 0.2962], ["C", "1a", 0.8804, 0.5347, 0.4622], ["C", "1a", 0.8811, 0.7252, 0.5816], ["O", "1a", 0.0524, 0.8097, 0.7366], ["O", "1a", 0.1384, 0.7182, 0.097], ["O", "1a", 0.3001, 1.0039, 0.3409], ["O", "1a", 0.4566, 0.2694, 0.681], ["O", "1a", 0.4712, 0.1684, 0.0223], ["O", "1a", 0.504, 0.5416, 0.2355], ["O", "1a", 0.5422, 0.7238, 0.8559], ["O", "1a", 0.8911, 0.2033, 0.1984], ["O", "1a", 0.9878, 0.2983, 0.8562]], "relaxed_in": "r²SCAN", "starting_structure": "a measured one from the Crystallography Open Database"}, "ground_state": {"method": "r²SCAN", "program": "our DFT code", "energy_above_hull_meV_per_atom": 148, "magnetic_order": "none"}, "notes_on_the_results": {"notes": ["What a shell has below the lowest energy that is counted, as in the 2s bands of N, O and F, is left out, so its count can be short. That limit may run through a band here, so the marks and centres of C 2p may depend on it."]}, "run_times": {"this_property": ["Our DFT code, r²SCAN single point with density of states (25 atoms, 120 k-points, 960-point k-mesh for the density of states): 88 s on 16 vCPUs (AMD EPYC)."]}}